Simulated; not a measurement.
{"material": "amorphous SiO₂/largely crystalline HfO₂ with an oxide layer of 50% Al and 50% W", "family": "dipole layers between amorphous silica and largely crystalline hafnia", "design": {"dopant": "Al", "codopant": "W", "share": 50}, "added_cations_1e14_per_cm2": {"Al": 3.63, "W": 3.63}, "method": "Learned potentials made this structure. NEP89 quenched the two films, and PET-MAD relaxed them, and then, with every mass set to 25 u, melted the middle of the stack at 5000 K, held it at 3200 K for 4.5 ps, cooled it to 1400 K in 9 ps and then to 100 K, and relaxed it. r²SCAN at 500 eV (PAW, Γ point, dipole correction) then relaxed it for up to 12 steps, towards 0.12 eV/Å. Atoms tagged 0 stayed where the potentials put them, and those tagged 2 moved as one body. The undoped stacks' and crystalline oxides' values were calculated beforehand in the DFT code, with the same PAW files. A threshold shift is the vacuum step of a blank, which is the same stack with a layer of HfO₂, less this stack's.", "check_against_measurements": "This method missed its check: for six elements, differences between mean shifts were 0.32 V off, where 0.25 was allowed and predicting no change gives 0.44. That supports a large change's direction, and not its size. The other quantities are unchecked. Measured with Al alone, in other stacks: +40 mV for each 10¹⁴/cm² (Suarez-Segovia et al., IEEE Electron Device Letters), and +0.12 V for 0.56 nm of its oxide (Zheng et al., IEEE Transactions on Electron Devices, 2022). No measured shift was compared for W.", "limits": "There is no silicon channel, gate metal or fixed charge, and the layer was put at the interface by hand. The potentials have no explicit long-range electrostatics. PET-MAD's energies favour large dipoles more than r²SCAN's do, so it probably exaggerates differences between layers. The slab's free faces can set its gap. The melt's height is fixed by an assumed volume for each oxide, which the added thickness mostly repeats.", "note": "This is one small glass. Its step scatters from glass to glass by 0.6 to 1.2 V, depending on the layer, so only the mean of many is a prediction. A state's shares are as the DFT code divides it among the atoms, and another division would give other shares.", "zero_of_the_shifts": "The blank only adds HfO₂ to HfO₂, which should shift nothing, yet its vacuum step lies 0.26 ± 0.05 V from that of the stack with no layer, for an unknown cause. So the zero of these shifts is unsure by about that much, and those from the blank were mostly more negative than the measured ones.", "threshold_shift_of_all_cells_V": {"mean": 0.095, "standard_error": 0.073, "cells": 124, "mean_from_the_stack_with_no_layer": 0.362}, "r2SCAN": {"vacuum_step_hafnia_less_silica_eV": -0.889, "slab_gap_eV": 3.391, "highest_filled_state_shares": {"Si": 0.0, "O": 0.94, "Hf": 0.04, "Al": 0.01, "W": 0.0}, "lowest_empty_state_shares": {"Si": 0.01, "O": 0.44, "Hf": 0.04, "Al": 0.01, "W": 0.5}, "threshold_shift_V": -0.712, "largest_force_left_eV_per_angstrom": 0.113, "dopants": {"Al": {"effective_coordination_number": 4.16, "oxygen_bond_angstrom": 1.795, "share_of_its_oxygens_on_Si": 0.07, "share_of_its_oxygens_on_Hf": 0.67}, "W": {"effective_coordination_number": 3.81, "oxygen_bond_angstrom": 1.776, "share_of_its_oxygens_on_Si": 0.25, "share_of_its_oxygens_on_Hf": 0.19}}, "Si_O_Si_bridges": 45, "oxygens_on_one_Si": 6, "O_O_bonds": 0}, "structure_from_the_learned_potentials": {"cell_angstrom": [10.5, 10.5, 30.0], "elements": "Si Si Si Si O Si O O O O O O O O Si O Si O O O O Si Si O Si O Si Si O Si O Si O O Si O O Si Si O Si O O O Si O Si O O O O O O O O Si O O O Si O O O O O O Si O O O Si O O O O Hf Hf Hf O O Hf O Hf O Hf O O Hf O O Hf Hf O O Hf Hf O O Hf Hf O O O O Hf O O Hf O Hf O O Hf O O O O O O O Hf O O O O Hf Hf O O O O O Hf Hf O O O O O O O O Hf Hf O Al O O O O W O O O O O O O O Al W O O W Al O W O O Al", "tags": "10110101010010101001100110010000001010010001110011011111001011010101111012222222211112211112212111111122111221212121221211121121221112221212222211111111111111111111111111", "positions_angstrom": [[8.218, 8.413, 13.111], [0.029, 0.477, 6.434], [5.53, 1.86, 11.909], [1.223, 1.092, 10.04], [0.359, 4.674, 5.794], [9.697, 3.328, 11.216], [9.82, 3.483, 7.816], [6.958, 1.106, 11.652], [0.684, 6.24, 8.004], [7.355, 8.988, 11.874], [0.181, 1.954, 5.782], [3.672, 9.9, 8.086], [10.275, 7.149, 10.424], [10.15, 7.222, 5.805], [4.563, 3.966, 9.725], [7.643, 7.976, 5.883], [10.357, 5.979, 9.316], [6.54, 6.491, 7.681], [8.519, 3.264, 5.514], [5.841, 10.236, 9.822], [9.535, 7.496, 12.838], [5.299, 6.483, 8.693], [2.772, 0.63, 7.484], [8.666, 9.629, 14.131], [7.145, 10.23, 10.804], [7.267, 3.893, 7.736], [9.726, 9.904, 8.954], [1.856, 4.752, 11.222], [4.418, 3.445, 8.185], [9.18, 8.419, 6.31], [9.658, 9.838, 5.634], [4.358, 3.107, 6.615], [4.987, 6.878, 5.603], [2.139, 1.494, 8.712], [0.761, 2.912, 13.435], [1.559, 10.446, 6.642], [6.511, 1.036, 14.745], [0.732, 6.16, 6.374], [6.57, 6.749, 6.093], [5.121, 7.913, 9.353], [3.713, 6.039, 6.265], [9.44, 8.628, 7.929], [3.912, 6.239, 7.869], [5.093, 2.721, 10.61], [4.502, 9.386, 9.426], [1.415, 6.093, 12.09], [8.556, 4.02, 8.691], [9.779, 0.637, 7.878], [4.471, 0.696, 12.346], [0.757, 4.078, 14.549], [2.232, 6.563, 5.872], [0.142, 2.231, 10.352], [5.551, 5.263, 9.728], [9.552, 4.95, 11.84], [8.438, 3.315, 10.153], [10.298, 6.407, 11.894], [7.074, 5.351, 5.443], [8.817, 5.601, 9.014], [9.802, 2.627, 12.695], [9.993, 3.36, 6.205], [0.714, 4.729, 10.011], [2.08, 0.844, 11.389], [3.708, 4.437, 5.917], [0.593, 10.08, 9.778], [3.584, 1.677, 6.526], [1.694, 3.487, 12.189], [7.146, 3.866, 6.111], [3.244, 4.603, 10.442], [3.521, 9.341, 10.706], [8.476, 10.158, 9.927], [3.174, 10.312, 11.95], [5.812, 2.971, 5.881], [5.884, 0.089, 18.912], [0.739, 6.654, 24.504], [7.743, 6.653, 24.497], [4.242, 0.035, 23.027], [5.992, 2.699, 24.127], [7.742, 0.036, 23.028], [5.992, 4.17, 22.735], [9.494, 6.698, 22.542], [9.491, 2.699, 24.134], [7.763, 10.4, 16.955], [4.047, 4.284, 19.091], [2.565, 0.206, 18.854], [9.472, 1.573, 20.289], [5.993, 6.697, 22.542], [9.493, 4.17, 22.743], [1.976, 4.387, 16.111], [1.227, 2.432, 16.632], [4.245, 5.465, 20.917], [8.036, 4.342, 19.08], [7.742, 5.284, 23.024], [7.738, 3.847, 24.555], [0.672, 5.651, 20.853], [0.742, 5.286, 23.03], [7.391, 9.194, 18.812], [4.233, 0.196, 20.93], [7.837, 0.261, 20.8], [2.453, 6.977, 20.457], [2.58, 1.472, 20.381], [2.489, 5.594, 19.077], [5.946, 3.225, 16.116], [2.489, 1.45, 22.545], [2.491, 9.423, 22.743], [9.405, 7.228, 20.498], [1.83, 9.947, 15.926], [10.054, 0.991, 18.419], [0.74, 0.037, 23.03], [5.994, 1.447, 22.544], [5.937, 6.664, 20.396], [2.488, 6.701, 22.546], [2.621, 8.229, 18.768], [4.242, 5.285, 23.026], [9.048, 6.009, 15.935], [4.244, 6.652, 24.5], [6.148, 5.791, 16.099], [9.491, 9.421, 22.738], [4.243, 3.844, 24.553], [7.504, 8.027, 20.531], [5.993, 9.419, 22.738], [6.061, 1.376, 20.449], [0.726, 0.605, 20.847], [7.796, 5.541, 20.907], [0.741, 1.404, 24.505], [8.744, 3.451, 17.501], [0.811, 9.323, 18.695], [2.492, 2.698, 24.13], [2.092, 3.221, 19.682], [7.74, 9.095, 24.555], [0.739, 9.096, 24.555], [9.942, 3.502, 19.841], [0.671, 4.984, 17.545], [4.194, 9.327, 19.31], [2.491, 7.949, 24.131], [4.242, 9.094, 24.554], [0.742, 3.847, 24.557], [7.533, 2.645, 20.038], [7.742, 1.404, 24.504], [0.777, 8.191, 20.466], [4.241, 1.402, 24.499], [2.492, 4.171, 22.741], [9.491, 1.45, 22.548], [5.992, 7.947, 24.127], [9.491, 7.948, 24.128], [0.334, 7.986, 17.345], [2.011, 1.209, 15.588], [5.699, 8.004, 18.775], [9.168, 6.14, 18.787], [1.385, 1.553, 14.015], [4.329, 8.649, 15.535], [2.718, 8.637, 14.97], [9.345, 8.98, 19.244], [4.503, 2.559, 20.017], [9.311, 1.644, 15.564], [3.777, 1.42, 15.498], [2.139, 6.993, 15.239], [7.584, 8.0, 17.047], [2.738, 9.337, 13.214], [3.622, 4.074, 14.716], [10.146, 6.41, 17.318], [7.45, 6.818, 15.754], [6.024, 5.066, 19.0], [7.216, 7.505, 14.034], [8.032, 0.434, 15.319], [0.928, 4.53, 19.43], [5.598, 2.869, 13.176], [4.84, 2.782, 14.907], [3.503, 3.91, 17.265], [4.228, 8.012, 20.809], [9.988, 2.277, 17.154]]}, "structure_after_r2SCAN": {"cell_angstrom": [10.5, 10.5, 30.0], "elements": "Si Si Si Si O Si O O O O O O O O Si O Si O O O O Si Si O Si O Si Si O Si O Si O O Si O O Si Si O Si O O O Si O Si O O O O O O O O Si O O O Si O O O O O O Si O O O Si O O O O Hf Hf Hf O O Hf O Hf O Hf O O Hf O O Hf Hf O O Hf Hf O O Hf Hf O O O O Hf O O Hf O Hf O O Hf O O O O O O O Hf O O O O Hf Hf O O O O O Hf Hf O O O O O O O O Hf Hf O Al O O O O W O O O O O O O O Al W O O W Al O W O O Al", "tags": "10110101010010101001100110010000001010010001110011011111001011010101111012222222211112211112212111111122111221212121221211121121221112221212222211111111111111111111111111", "positions_angstrom": [[8.196, 8.453, 13.087], [0.029, 0.477, 6.434], [5.533, 1.896, 11.898], [1.218, 1.103, 10.041], [0.359, 4.674, 5.794], [9.694, 3.339, 11.211], [9.82, 3.483, 7.816], [6.96, 1.15, 11.623], [0.684, 6.24, 8.004], [7.367, 9.04, 11.838], [0.181, 1.954, 5.782], [3.672, 9.9, 8.086], [10.269, 7.163, 10.412], [10.15, 7.222, 5.805], [4.555, 3.973, 9.721], [7.643, 7.976, 5.883], [10.356, 5.985, 9.314], [6.54, 6.491, 7.681], [8.519, 3.264, 5.514], [5.839, 10.25, 9.8], [9.503, 7.518, 12.817], [5.299, 6.483, 8.693], [2.772, 0.63, 7.484], [8.649, 9.655, 14.124], [7.144, 10.273, 10.778], [7.267, 3.893, 7.736], [9.726, 9.904, 8.954], [1.851, 4.778, 11.21], [4.418, 3.445, 8.185], [9.18, 8.419, 6.31], [9.658, 9.838, 5.634], [4.358, 3.107, 6.615], [4.987, 6.878, 5.603], [2.139, 1.494, 8.712], [0.739, 2.98, 13.431], [1.559, 10.446, 6.642], [6.565, 1.155, 14.688], [0.732, 6.16, 6.374], [6.57, 6.749, 6.093], [5.11, 7.912, 9.356], [3.713, 6.039, 6.265], [9.44, 8.628, 7.929], [3.912, 6.239, 7.869], [5.078, 2.712, 10.579], [4.503, 9.391, 9.428], [1.404, 6.119, 12.075], [8.556, 4.02, 8.691], [9.779, 0.637, 7.878], [4.482, 0.731, 12.35], [0.716, 4.203, 14.48], [2.232, 6.563, 5.872], [0.139, 2.244, 10.343], [5.554, 5.262, 9.723], [9.552, 4.964, 11.814], [8.435, 3.318, 10.151], [10.284, 6.427, 11.89], [7.074, 5.351, 5.443], [8.817, 5.601, 9.014], [9.789, 2.648, 12.689], [9.993, 3.36, 6.205], [0.723, 4.743, 9.993], [2.087, 0.866, 11.384], [3.708, 4.437, 5.917], [0.589, 10.088, 9.782], [3.584, 1.677, 6.526], [1.67, 3.512, 12.165], [7.146, 3.866, 6.111], [3.245, 4.616, 10.441], [3.538, 9.363, 10.722], [8.469, 10.203, 9.894], [3.186, 10.348, 11.954], [5.812, 2.971, 5.881], [5.84, 0.312, 18.787], [0.685, 6.916, 24.376], [7.689, 6.916, 24.368], [4.188, 0.297, 22.898], [5.938, 2.962, 23.998], [7.688, 0.299, 22.9], [5.938, 4.432, 22.606], [9.44, 6.96, 22.413], [9.437, 2.961, 24.005], [7.818, 10.61, 16.918], [4.0, 4.519, 18.976], [2.507, 0.451, 18.725], [9.416, 1.808, 20.176], [5.939, 6.96, 22.413], [9.439, 4.432, 22.614], [1.955, 4.62, 16.012], [1.22, 2.636, 16.577], [4.187, 5.71, 20.786], [7.988, 4.568, 18.945], [7.688, 5.547, 22.895], [7.684, 4.109, 24.426], [0.613, 5.897, 20.712], [0.688, 5.549, 22.901], [7.332, 9.406, 18.7], [4.18, 0.439, 20.797], [7.784, 0.499, 20.675], [2.4, 7.22, 20.322], [2.532, 1.712, 20.253], [2.446, 5.834, 18.943], [5.92, 3.354, 16.05], [2.435, 1.712, 22.416], [2.437, 9.685, 22.614], [9.359, 7.464, 20.371], [1.815, 10.092, 15.927], [10.033, 1.206, 18.312], [0.686, 0.299, 22.901], [5.94, 1.709, 22.415], [5.892, 6.897, 20.272], [2.434, 6.963, 22.417], [2.571, 8.467, 18.633], [4.188, 5.548, 22.897], [9.033, 6.214, 15.825], [4.19, 6.914, 24.371], [6.134, 5.889, 16.086], [9.437, 9.684, 22.609], [4.189, 4.107, 24.424], [7.45, 8.259, 20.419], [5.939, 9.681, 22.609], [6.012, 1.611, 20.315], [0.677, 0.853, 20.728], [7.751, 5.776, 20.774], [0.687, 1.666, 24.376], [8.71, 3.647, 17.379], [0.748, 9.564, 18.574], [2.438, 2.961, 24.001], [2.054, 3.471, 19.584], [7.686, 9.358, 24.426], [0.685, 9.359, 24.427], [9.896, 3.733, 19.725], [0.628, 5.202, 17.435], [4.141, 9.56, 19.184], [2.437, 8.211, 24.002], [4.188, 9.356, 24.425], [0.688, 4.109, 24.428], [7.482, 2.878, 19.901], [7.688, 1.666, 24.375], [0.728, 8.436, 20.337], [4.187, 1.665, 24.37], [2.438, 4.434, 22.612], [9.437, 1.712, 22.419], [5.938, 8.21, 23.998], [9.437, 8.21, 23.999], [0.272, 8.213, 17.226], [2.017, 1.365, 15.615], [5.642, 8.217, 18.658], [9.112, 6.374, 18.654], [1.397, 1.65, 14.028], [4.3, 8.775, 15.551], [2.687, 8.752, 15.002], [9.288, 9.204, 19.121], [4.454, 2.779, 19.858], [9.345, 1.787, 15.455], [3.78, 1.533, 15.482], [2.124, 7.089, 15.243], [7.488, 8.213, 16.9], [2.73, 9.401, 13.231], [3.595, 4.187, 14.604], [10.109, 6.63, 17.207], [7.397, 6.947, 15.685], [5.977, 5.289, 18.895], [7.128, 7.558, 13.939], [8.079, 0.552, 15.258], [0.878, 4.761, 19.312], [5.592, 2.946, 13.127], [4.807, 2.902, 14.853], [3.475, 4.13, 17.143], [4.173, 8.259, 20.683], [9.967, 2.49, 17.049]]}, "run_times": ["melt and quench of 2 cells with the learned potential PET-MAD, 64 runs (170 atoms): 2,884 to 5,459 s each on 4 vCPUs (AMD EPYC).", "r²SCAN relaxation, 127 runs (170 atoms): 126 to 1,342 s each on 16 vCPUs (AMD EPYC, Intel Xeon).", "HSE06 single point, 4 runs (170 atoms): 478 to 1,537 s each on 16 vCPUs (AMD EPYC, Intel Xeon)."]}